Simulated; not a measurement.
{"formula": "Gd(NO3)(OH)2", "space_group": "P2_1", "property": "magnetic ordering temperature, exchange couplings and magnons", "method": {"name": "r²SCAN+rVV10 fit to collinear orders' energies, with a classical Monte Carlo", "program": "The DFT code and UppASD 6.0.2", "known_error": "Our tests had too few crystals with such spins to give its error."}, "notes": ["These values belong to the calculated collinear order, which may well not be the real one, and another order would have others.", "The couplings are from the energies of collinear orders, with the relaxed crystal held. 15 runs were made, in cells of up to 36 atoms. The k-meshes have 30 to 60 points.", "The model leaves out anisotropy, which can hold a collinear order against a small gain.", "The Curie–Weiss temperature is much rougher than an ordering temperature, and can have the wrong sign where couplings compete.", "A coupling's neighbours are the number of such pairs that an atom of its first site has, on average.", "With the same couplings, quantum spins S would have mean-field and Curie–Weiss temperatures (S + 1)/S times as large as these classical ones.", "The model leaves out the spins' dipolar energy, which matters where they order at a few kelvin.", "The remaining notes are on the crystal's structure and ground state.", "The gap in r²SCAN+rVV10 is typically 20 to 30% too narrow, by our tests.", "r²SCAN+rVV10 can choose the wrong magnetic order, or give one to a crystal that really has none."], "caution": "Some of these results are doubtful; see the notes after them.", "values": {"neel_temperature_K": null, "mean_field_temperature_K": null, "curie_weiss_temperature_K": -4.8, "model_keeps_the_order": false, "magnon_bandwidth_meV": null, "mean_spins_with_what_they_induce_μB": {"Gd": 7.0}, "chief_couplings": [{"pair": "Gd–Gd", "distance_Å": 3.71, "neighbours": 2, "spins": "opposed", "J_meV": -0.34}, {"pair": "Gd–Gd", "distance_Å": 3.9, "neighbours": 2, "spins": "half opposed", "J_meV": -0.23}, {"pair": "Gd–Gd", "distance_Å": 3.9, "neighbours": 2, "spins": "half opposed", "J_meV": -0.05}, {"pair": "Gd–Gd", "distance_Å": 6.24, "neighbours": 2, "spins": "parallel", "J_meV": 0.0}, {"pair": "Gd–Gd", "distance_Å": 7.26, "neighbours": 2, "spins": "opposed", "J_meV": 0.0}]}, "structure": {"cell": {"a": 6.245, "b": 3.71, "c": 7.663, "beta": 97}, "sites": [["Gd", "2a", 0.2362, 0, 0.4059], ["N", "2a", 0.28, 0.3772, 0.0686], ["H", "2a", 0.0999, 0.9968, 0.7613], ["H", "2a", 0.3337, 0.4795, 0.6909], ["O", "2a", 0.0229, 0.0049, 0.6437], ["O", "2a", 0.1546, 0.115, 0.0773], ["O", "2a", 0.3138, 0.5116, 0.9296], ["O", "2a", 0.3742, 0.4974, 0.2146], ["O", "2a", 0.3766, 0.4942, 0.574]], "relaxed_in": "r²SCAN+rVV10", "starting_structure": "a measured one from the Crystallography Open Database"}, "ground_state": {"method": "r²SCAN+rVV10", "program": "dft", "energy_above_hull_meV_per_atom": 0, "magnetic_order": "antiferromagnetic"}, "notes_on_the_results": {"notes": ["They are fitted to E = −Σ J e·e over pairs of unit vectors, so a positive J favours parallel spins. There are 6 couplings, out to 7.3 Å, which take in those of longer bonds. Of the couplings, 1 is too small to tell from none, and taken as none. The fit has no separate term for 2 bonds within that reach. The fit misses the energies by 0.00 meV per spin, where those energies span 0.97 meV per spin.", "All of one atom's couplings add up to: Gd +0.69 meV. In such a sum each counts as positive where it favours this order. In the model, parallel spins lie 0.97 meV per spin above this order, with the structure held.", "Cooled in UppASD, the model ends in a spiral or canted state, 0.03 meV per spin below this order. That gain is 7.8% of the cooled state's energy. In that state the Gd–Gd pairs at 3.90 Å that are parallel in this order have a mean cosine of −0.19, and the Gd–Gd pairs at 3.90 Å that are opposed in this order have a mean cosine of −0.20.", "In a classical Monte Carlo (UppASD) the cooled state orders at 0.61 K, against 2.9 K in mean field. Since that state isn't the collinear order that was calculated, neither of its temperatures is given as a value. In one direction its order has next to no stiffness, since its layers or chains are hardly coupled or since couplings cancel, and a lone layer or chain of such spins never quite orders. So the Monte Carlo's figure is only an estimate: the temperature at which the order spreads across the finite sample that was simulated, or across one of its layers. Whether and where the real crystal orders would depend on its anisotropy and on quantum fluctuations, which are left out."]}, "run_times": {"this_property": ["r²SCAN+rVV10 single point, 15 runs (spin-polarised): from 10 s (18 atoms, 60 k-points) to 20 s (36 atoms, 30 k-points) on 16 vCPUs (AMD EPYC), summing to 3.7 min.", "UppASD, classical Heisenberg Monte Carlo temperature scan with the model's ground state (4 spins and 20 couplings per cell, supercells of some thousands of spins): 37 s on 16 vCPUs (AMD EPYC).", "Together these used 69 vCPU-minutes."]}}